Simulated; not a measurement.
{"formula": "C9H12O5", "space_group": "P-1", "property": "electric field gradients and quadrupole couplings", "method": {"name": "r²SCAN+rVV10", "program": "dft", "known_error": "In our tests on 74 crystals, 83 quadrupole couplings of various elements lay typically 10% from the measured ones, and within 25% four times in five, though small ones can be far off."}, "notes": ["The gradients are for atoms at rest. Vzz is the tensor's principal value of largest size. A coupling is the size of eQVzz/h, for the isotope's tabulated quadrupole moment Q (Stone, IAEA, INDC(NDS)-0833, 2021). A site's number counts its element's sites in the structure's order.", "Our tests had no ²H. Where water or a CH₃, NH₃ or NH₄ group turns, a measured coupling is an average, and can be far smaller.", "The remaining notes are on the crystal's structure and ground state.", "In a crystal of molecules, the gap in r²SCAN+rVV10 was typically 35 to 45% narrower than by G₀W₀ in our tests."], "caution": "Some of these results are doubtful; see the notes after them.", "values": {"sites": {"C1": {"Vzz_1e21_V_per_m2": -3.72, "asymmetry": 0.95}, "C2": {"Vzz_1e21_V_per_m2": 3.6, "asymmetry": 0.26}, "C3": {"Vzz_1e21_V_per_m2": 4.05, "asymmetry": 0.8}, "C4": {"Vzz_1e21_V_per_m2": 4.99, "asymmetry": 0.1}, "C5": {"Vzz_1e21_V_per_m2": -1.15, "asymmetry": 0.91}, "C6": {"Vzz_1e21_V_per_m2": 3.66, "asymmetry": 0.5}, "C7": {"Vzz_1e21_V_per_m2": -1.37, "asymmetry": 0.78}, "C8": {"Vzz_1e21_V_per_m2": -0.7, "asymmetry": 0.99}, "C9": {"Vzz_1e21_V_per_m2": 1.15, "asymmetry": 0.95}, "H1": {"Vzz_1e21_V_per_m2": 2.79, "asymmetry": 0.05, "isotope": "2H", "quadrupole_coupling_size_MHz": 0.193, "highest_NQR_line_MHz": 0.147}, "H2": {"Vzz_1e21_V_per_m2": 2.73, "asymmetry": 0.09, "isotope": "2H", "quadrupole_coupling_size_MHz": 0.189, "highest_NQR_line_MHz": 0.146}, "H3": {"Vzz_1e21_V_per_m2": 2.25, "asymmetry": 0.15, "isotope": "2H", "quadrupole_coupling_size_MHz": 0.155, "highest_NQR_line_MHz": 0.122}, "H4": {"Vzz_1e21_V_per_m2": 2.76, "asymmetry": 0.09, "isotope": "2H", "quadrupole_coupling_size_MHz": 0.19, "highest_NQR_line_MHz": 0.147}, "H5": {"Vzz_1e21_V_per_m2": 2.69, "asymmetry": 0.05, "isotope": "2H", "quadrupole_coupling_size_MHz": 0.186, "highest_NQR_line_MHz": 0.142}, "H6": {"Vzz_1e21_V_per_m2": 2.72, "asymmetry": 0.1, "isotope": "2H", "quadrupole_coupling_size_MHz": 0.188, "highest_NQR_line_MHz": 0.146}, "H7": {"Vzz_1e21_V_per_m2": 2.73, "asymmetry": 0.04, "isotope": "2H", "quadrupole_coupling_size_MHz": 0.189, "highest_NQR_line_MHz": 0.143}, "H8": {"Vzz_1e21_V_per_m2": 2.75, "asymmetry": 0.02, "isotope": "2H", "quadrupole_coupling_size_MHz": 0.19, "highest_NQR_line_MHz": 0.143}, "H9": {"Vzz_1e21_V_per_m2": 2.7, "asymmetry": 0.02, "isotope": "2H", "quadrupole_coupling_size_MHz": 0.187, "highest_NQR_line_MHz": 0.141}, "H10": {"Vzz_1e21_V_per_m2": 2.77, "asymmetry": 0.02, "isotope": "2H", "quadrupole_coupling_size_MHz": 0.191, "highest_NQR_line_MHz": 0.144}, "H11": {"Vzz_1e21_V_per_m2": 2.68, "asymmetry": 0.03, "isotope": "2H", "quadrupole_coupling_size_MHz": 0.185, "highest_NQR_line_MHz": 0.141}, "H12": {"Vzz_1e21_V_per_m2": 2.78, "asymmetry": 0.02, "isotope": "2H", "quadrupole_coupling_size_MHz": 0.192, "highest_NQR_line_MHz": 0.145}, "O1": {"Vzz_1e21_V_per_m2": 15.7, "asymmetry": 0.48, "Vzz_axis": "at 35° to its shortest bond (to C)", "isotope": "17O", "quadrupole_coupling_size_MHz": 9.74, "highest_NQR_line_MHz": 2.8}, "O2": {"Vzz_1e21_V_per_m2": -18.9, "asymmetry": 0.73, "Vzz_axis": "at 89° to its shortest bond (to C)", "isotope": "17O", "quadrupole_coupling_size_MHz": 11.7, "highest_NQR_line_MHz": 3.24}, "O3": {"Vzz_1e21_V_per_m2": -12.4, "asymmetry": 0.43, "Vzz_axis": "at 87° to its shortest bond (to C)", "isotope": "17O", "quadrupole_coupling_size_MHz": 7.68, "highest_NQR_line_MHz": 2.23}, "O4": {"Vzz_1e21_V_per_m2": -14.7, "asymmetry": 0.03, "Vzz_axis": "at 89° to its shortest bond (to C)", "isotope": "17O", "quadrupole_coupling_size_MHz": 9.1, "highest_NQR_line_MHz": 2.73}, "O5": {"Vzz_1e21_V_per_m2": 12.1, "asymmetry": 0.04, "Vzz_axis": "at 45° to the line to its nearest atom, an H", "isotope": "17O", "quadrupole_coupling_size_MHz": 7.49, "highest_NQR_line_MHz": 2.25}}}, "structure": {"cell": {"a": 5.568, "b": 7.619, "c": 10.235, "alpha": 101.99, "beta": 96.64, "gamma": 90.94}, "sites": [["C", "2i", -0.0037, 0.1573, 0.1489], ["C", "2i", 0.1654, 0.1399, 0.8219], ["C", "2i", 0.1631, 0.7137, 0.6016], ["C", "2i", 0.1566, 0.4498, 0.1623], ["C", "2i", 0.222, 0.945, 0.8265], ["C", "2i", 0.2645, 0.0457, 0.6233], ["C", "2i", 0.305, 0.8761, 0.6842], ["C", "2i", 0.4, 0.2514, 0.8291], ["C", "2i", 0.4716, 0.1833, 0.6855], ["H", "2i", 0.0352, 0.1962, 0.8888], ["H", "2i", 0.1028, 0.5821, 0.2097], ["H", "2i", 0.2, 0.4707, 0.5067], ["H", "2i", 0.2047, 0.449, 0.0619], ["H", "2i", 0.2234, 0.0199, 0.5144], ["H", "2i", 0.3095, 0.4085, 0.2238], ["H", "2i", 0.3698, 0.9335, 0.9037], ["H", "2i", 0.3632, 0.3942, 0.8468], ["H", "2i", 0.3518, 0.876, 0.3138], ["H", "2i", 0.4708, 0.2909, 0.6299], ["H", "2i", 0.4955, 0.8454, 0.6935], ["H", "2i", 0.463, 0.7711, 0.0913], ["O", "2i", 0.0511, 0.6691, 0.8456], ["O", "2i", 0.0609, 0.1236, 0.6844], ["O", "2i", 0.0587, 0.2918, 0.4256], ["O", "2i", 0.1895, 0.0952, 0.1264], ["O", "2i", 0.2999, 0.5797, 0.5608]], "relaxed_in": "r²SCAN+rVV10", "starting_structure": "a measured one from the Crystallography Open Database"}, "ground_state": {"method": "r²SCAN+rVV10", "program": "dft", "energy_above_hull_meV_per_atom": 192, "magnetic_order": "none"}, "notes_on_the_results": {"notes": ["By Löwdin's projections, O1's p orbital along the axis of Vzz holds 1.27 electrons, and the two across it 1.71 each on average; O2's p orbital along the axis of Vzz holds 1.88 electrons, and the two across it 1.42 each on average; O4's p orbital along the axis of Vzz holds 1.81 electrons, and the two across it 1.48 each on average. These counts move charge from anions to cations, so they compare only between sites with like neighbours, and to about 0.03 electron. In our tests such counts followed large changes of a gradient, but not always those of about 10%.", "Where the asymmetry is near 1, Vzz's sign and axis say little.", "The remaining notes are on the crystal's structure and ground state.", "Its volume ends 8% smaller than in the measured structure from which it began. The calculation leaves out thermal and zero-point expansion."]}, "run_times": {"this_property": ["r²SCAN+rVV10 single point with electric field gradients (52 atoms, 96 k-points): 17 s on 16 vCPUs (AMD EPYC).", "r²SCAN+rVV10 single point (52 atoms, 96 k-points): 34 s on 16 vCPUs (AMD EPYC).", "Together these used 14 vCPU-minutes."]}}